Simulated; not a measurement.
{"formula": "P", "space_group": "P-1", "property": "vacancy", "of": {"defect": "P vacancy", "site": ["P", "2i", 0.0362, 0.9495, 0.4209], "charge": 0}, "method": {"name": "r²SCAN+rVV10 supercell, relaxed in a fixed cell", "program": "dft", "known_error": "In 25 pure metals the vacancy's energy was 0.3 eV from the measured one on average and up to 1.1 eV off, and five vacancies other than O's in compounds with a gap were 0.2 to 1.1 eV too low; no alloy or metallic compound was checked, and of magnetic compounds only two oxides, whose O vacancies were 0.3 and 0.9 eV too high."}, "notes": ["It is in a supercell of 84 atoms that repeats every 12.4 Å.", "Only the neutral defect was calculated, though in a crystal with a gap a charged one may cost less.", "An element's sites are numbered in the order in which the structure lists them.", "The remaining notes are on the crystal's structure and ground state.", "The gap in r²SCAN+rVV10 is typically 20 to 30% too narrow, by our tests."], "structure": {"cell": {"a": 7.134, "b": 11.684, "c": 12.376, "alpha": 105.01, "beta": 107.13, "gamma": 96.34}, "sites": [["P", "2i", 0.0042, 0.4296, 0.3366], ["P", "2i", 0.0362, 0.9495, 0.4209], ["P", "2i", 0.0379, 0.1029, 0.3457], ["P", "2i", 0.0369, 0.4732, 0.7955], ["P", "2i", 0.0467, 0.9887, 0.8463], ["P", "2i", 0.0822, 0.4172, 0.0656], ["P", "2i", 0.1193, 0.8342, 0.9082], ["P", "2i", 0.181, 0.2699, 0.1344], ["P", "2i", 0.2305, 0.6585, 0.3328], ["P", "2i", 0.2344, 0.8273, 0.6478], ["P", "2i", 0.2422, 0.7243, 0.7733], ["P", "2i", 0.2506, 0.1858, 0.6565], ["P", "2i", 0.2574, 0.7756, 0.2233], ["P", "2i", 0.2898, 0.3689, 0.3291], ["P", "2i", 0.2981, 0.2406, 0.8481], ["P", "2i", 0.3635, 0.0808, 0.9054], ["P", "2i", 0.3842, 0.6705, 0.089], ["P", "2i", 0.4038, 0.499, 0.129], ["P", "2i", 0.4627, 0.5449, 0.3249], ["P", "2i", 0.4889, 0.9737, 0.7723], ["P", "2i", 0.489, 0.0825, 0.65]], "relaxed_in": "r²SCAN+rVV10", "starting_structure": "a calculated one from the Materials Project"}, "values": {"formation_energy_with_its_atom_put_in_its_element_eV": 1.37, "the_same_with_no_atom_moved_eV": 2.79, "element_as": "black P (space group Cmce; measured enthalpies usually start from red P or else from white P, which lies higher)", "change_of_net_moment_muB": 1.0}, "ground_state": {"method": "r²SCAN+rVV10", "program": "dft", "energy_above_hull_meV_per_atom": 0, "magnetic_order": "none"}, "notes_on_the_results": {"notes": ["Of the sites that DFT relaxed, the cheapest is P2.", "Relaxing moves the nearest atoms: 3 P by between 0.53 Å inwards and 0.32 Å outwards. The distances that shorten by 0.4 Å or more, to under 3.6 Å, are 1 P–P from 3.74 to 2.28 Å and 4 P–P from 4.14 to 3.45 Å.", "The crystal's gap in r²SCAN+rVV10 is 1.82 eV, and the vacancy leaves 1.0 empty states in it, about 0.6 eV above the valence band.", "A learned potential (PET-OMat) gave DFT its first guesses, and found no other low minimum by pushing the atoms around this vacancy. Also relaxed: P3 from its first guess, at the same energy (its largest move is P's 1.69 Å and its shortest new contact is P–P at 2.24 Å); P12 from its first guess, at the same energy (its largest move is P's 1.72 Å and its shortest new contact is P–P at 2.24 Å); P10 from a pushed guess, 0.19 eV higher (its largest move is P's 1.16 Å and its shortest new contact is P–P at 2.24 Å); P3 from a pushed guess, 0.19 eV higher; P21 from a pushed guess, 0.19 eV higher; P12 from a pushed guess, 0.19 eV higher; P9 from a pushed guess, 0.20 eV higher; P18 from a pushed guess, 0.20 eV higher; P1, 0.40 eV higher; P8 from the undistorted crystal, 0.41 eV higher; P9 from its first guess, 0.45 eV higher; P10 from its first guess, 0.48 eV higher; and 12 more. Further sites were relaxed only with that potential, which puts P16, P6, P20 and P4 higher, though it can misrank them, but can't rule out P19 and P14."]}, "run_times": {"this_property": ["The learned potential PET-OMat, relaxations of a supercell with a vacancy (83 atoms, 21 defect positions): 3.1 min on 16 vCPUs (Intel Xeon).", "r²SCAN+rVV10 relaxation in a fixed cell, 79 runs (4 k-points): from 31 s (83 atoms, 9 steps) to 1.7 min (83 atoms, spin-polarised, 7 steps) on 16 vCPUs (AMD EPYC), summing to 77 min.", "r²SCAN+rVV10 single point, 98 runs: from 10 s (42 atoms, 8 k-points) to 86 s (83 atoms, 12 k-points, spin-polarised) on 16 vCPUs (AMD EPYC), summing to 56 min.", "Together these used 36 vCPU-hours.", "Its runs, timed or not, include those on the perfect crystal, but not any shared ones behind its element's energy."]}}